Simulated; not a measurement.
{"formula": "AuScAs2O7", "space_group": "C2", "property": "band gap under pressure", "method": {"name": "r²SCAN, from cells of slightly less and more volume with the shape and atoms relaxed, at 0 K", "program": "dft", "known_error": "In our tests of r²SCAN on nine mostly stiff crystals without moments, the gap's dE/d ln V was on average 1.0 eV from the measured one and its dE/dP 7 meV per GPa, though a soft crystal's error per GPa can be many times that."}, "notes": ["The slopes leave out spin–orbit coupling, which can change them.", "The remaining notes are on the crystal's structure and ground state.", "In our tests on compounds of Rh, Ir, Pd, Pt or Au with oxygen or a halogen, the gap in r²SCAN was typically 30 to 50% narrower than HSE06's, which may itself be too wide.", "With spin–orbit coupling a gap in r²SCAN is usually too narrow, so it needn't be nearer the real one than the gap without."], "caution": "Some of these results are doubtful; see the notes after them.", "values": {"gap_slope_with_pressure_meV_per_GPa": 4.3, "gap_slope_with_log_volume_eV": -0.39, "least_direct_gap_slope_with_log_volume_eV": null, "hydrostatic_bulk_modulus_GPa": 90.3}, "structure": {"cell": {"a": 7.041, "b": 8.383, "c": 5.055, "beta": 101.44}, "sites": [["Au", "2a", 0, 0, 0], ["Sc", "2a", 0, 0.5478, 0], ["As", "4c", 0.2157, 0.2144, 0.4273], ["O", "2b", 0, 0.1367, 0.5], ["O", "4c", 0.1284, 0.7264, 0.2795], ["O", "4c", 0.1634, 0.3809, 0.2514], ["O", "4c", 0.2217, 0.5634, 0.7671]], "relaxed_in": "r²SCAN", "starting_structure": "a calculated one from the Open Quantum Materials Database"}, "ground_state": {"method": "r²SCAN", "program": "dft", "energy_above_hull_meV_per_atom": 104, "band_gap_eV": 2.12, "band_gap_with_spin_orbit_eV": 1.86, "magnetic_order": "none"}, "notes_on_the_results": {"notes": ["With 2% less and more volume (steps of 0.02 in ln V), and the shape and atoms relaxed, the pressure changes by +1.88 and −1.73 GPa, which is a bulk modulus of 90.3 GPa. Each 1% of volume changes a by 0.37%, b by 0.49% and c by 0.17%, and the angles too.", "The r²SCAN gap changes by +10 meV when squeezed and by −5 meV when stretched, so dE/d ln V is −0.39 eV and dE/dP is 4.3 meV per GPa. The two sides differ, so that slope is rough.", "The least direct gap changes by +48 meV when squeezed and by −17 meV when stretched. Those make no single slope. The squeezed side alone gives a dE/d ln V of −2.38 eV and the stretched side −0.86, and neither counts as a result.", "A slope of under 1 eV in the volume is within the method's error, so even its sign is unsure.", "The remaining notes are on the crystal's structure and ground state.", "The crystal's relaxation moved far from the starting structure."]}, "run_times": {"this_property": ["r²SCAN relaxation in a fixed cell, 7 runs (11 atoms, 288 k-points): from 16 s (4 steps) to 31 s (6 steps) on 16 vCPUs (AMD EPYC), summing to 2.8 min.", "r²SCAN single point with band energies, 3 runs (11 atoms, bands at 82 k-points): from 22 s (75 k-points) to 23 s (64 k-points) on 4 vCPUs (AMD EPYC), summing to 68 s.", "Together these used 50 vCPU-minutes."]}}